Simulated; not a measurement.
{"formula": "Ba2CeUSe6", "space_group": "P2_1/c", "property": "Bader charges", "method": {"name": "r²SCAN+rVV10, with Bader's analysis of the density", "program": "our DFT code", "known_error": "In our tests on over 100 crystals, our DFT code's and VASP's mean charges of an element differed by 0.01 e in the median, and by about 0.3 e at most, in perchlorates, where our DFT code's match a calculation with all the electrons."}, "notes": ["A Bader charge is not an oxidation state: in a salt it's usually smaller, and in an alloy it also counts how the atoms share the space.", "Our own script averages the atoms' charges, and gives any maximum of the density on a bond between two like atoms of a non-metal or metalloid to those atoms.", "The values leave out spin–orbit coupling.", "The remaining notes are on the crystal's structure and ground state.", "r²SCAN leaves the 4f electron of trivalent Ce at the Fermi level, which can make an insulator a metal. A partly filled 4f shell has several states in r²SCAN, and a calculation can end in one that is up to 0.1 eV per atom above the lowest.", "A partly filled 5f shell has several states in r²SCAN, and a calculation can end in one that is up to 0.1 eV per atom above the lowest, with another gap and another ranking of the magnetic orders.", "The ground state's moments on uranium are the spins alone, without the orbital moments that spin–orbit coupling brings. The real moments on uranium, and their order, may be quite different, or they may vanish.", "r²SCAN puts the filled 5f levels of uranium too high and the empty ones too low, which can close a gap, and then makes its magnetic order unreliable.", "r²SCAN+rVV10 can give a metal moments that are too large, or that the real one lacks, and can choose the wrong order."], "caution": "Some of these results are doubtful; see the notes after them.", "values": {"mean_charges_e": null}, "structure": {"cell": {"a": 7.419, "b": 7.926, "c": 13.114, "beta": 124.32}, "sites": [["Ba", "4e", 0.2751, 0.0783, 0.7502], ["Ce", "2a", 0, 0, 0], ["U", "2d", 0.5, 0, 0.5], ["Se", "4e", 0.1585, 0.0238, 0.2582], ["Se", "4e", 0.2483, 0.687, 0.0501], ["Se", "4e", 0.3709, 0.2041, 0.0524]], "relaxed_in": "r²SCAN+rVV10", "starting_structure": "a calculated one from the Alexandria database"}, "ground_state": {"method": "r²SCAN+rVV10", "program": "our DFT code", "energy_above_hull_meV_per_atom": 5, "magnetic_order": "ferrimagnetic", "kind_of_order_is_decided_in_this_method": false}, "notes_on_the_results": {"notes": ["A run for this analysis departs from the ground state's: a moment differs by 1.92 μB. So one of the two isn't converged, or they are in different states. For that reason its figures, which follow, don't count as the crystal's values.", "Bader charges, in e, as each element's mean: Ba +1.49, Ce +1.80, U +2.02 and Se −1.13.", "The atoms' regions have mean volumes, in Å³, of: Ba 28.3, Ce 20.8, U 19.5 and Se 36.9.", "The remaining notes are on the crystal's structure and ground state.", "The magnetic order is undecided, since the lowest states are too close to rank with confidence."]}, "run_times": {"this_property": ["Our DFT code, r²SCAN+rVV10 single point with Bader charges, with its SCF unconverged (20 atoms, 192 k-points, spin-polarised): 25 min on 16 vCPUs (Intel Xeon).", "Our DFT code, r²SCAN+rVV10 single point with Bader charges (20 atoms, 192 k-points, spin-polarised): 47 min on 32 vCPUs (Intel Xeon).", "Together these used 32 vCPU-hours."]}}